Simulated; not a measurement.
{"formula": "Au6Zn8Ga", "space_group": "R-3", "property": "Bader charges", "method": {"name": "r²SCAN, with Bader's analysis of the density", "program": "our DFT code", "known_error": "In our tests on over 100 crystals, our DFT code's and VASP's mean charges of an element differed by 0.01 e in the median, and by about 0.3 e at most, in perchlorates, where our DFT code's match a calculation with all the electrons."}, "notes": ["A Bader charge is not an oxidation state: in a salt it's usually smaller, and in an alloy it also counts how the atoms share the space.", "Our own script averages the atoms' charges, and gives any maximum of the density on a bond between two like atoms of a non-metal or metalloid to those atoms.", "Electrons between the atoms, as in an electride, count as an atom's unless the density has a maximum there.", "The values leave out spin–orbit coupling."], "values": {"mean_charges_e": {"Au": -0.84, "Zn": 0.55, "Ga": 0.65}, "mean_basin_volumes_Å3": {"Au": 22.3, "Zn": 13.9, "Ga": 13.9}}, "structure": {"cell": {"a": 7.453, "c": 16.138}, "sites": [["Au", "18f", -0.0001, 0.3338, 0.722], ["Zn", "6c", 0, 0, 0.3321], ["Zn", "18f", 0.0007, 0.3384, 0.88], ["Ga", "3a", 0, 0, 0]], "relaxed_in": "r²SCAN", "starting_structure": "a calculated one from the Alexandria database"}, "ground_state": {"method": "r²SCAN", "program": "our DFT code", "energy_above_hull_meV_per_atom": 7, "magnetic_order": "none"}, "run_times": {"this_property": ["Our DFT code, r²SCAN single point with Bader charges (15 atoms, 7×7×7 k-mesh): 16 s on 16 vCPUs (AMD EPYC)."]}}